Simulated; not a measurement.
{"formula": "YbSe", "space_group": "Fm-3m", "property": "the elastic constants, and the bulk, shear and Young's moduli", "method": {"name": "small strains, starting from the crystal as relaxed in PBE", "program": "our DFT code", "run_in": "PBE", "as_run": ["Our DFT code strained the relaxed crystal, in PBE."], "in_general": "The cell is strained slightly along each independent direction, its atoms are relaxed, and the elastic constants are read from the stresses, in the ground state's own method and magnetic order. The moduli are Hill's means for a dense polycrystal at 0 K. They say how a perfect crystal gives at first, and nothing of when it yields or breaks. Our DFT code, VASP or ABINIT gives the forces and stresses, and our own scripts fit the constants to them. Outside our DFT code they also relax the atoms, and they correct VASP's stress for its cutoff."}, "notes": ["Our DFT code strained the relaxed crystal, in PBE."], "values": {"bulk_modulus_in_GPa": 50, "shear_modulus_in_GPa": 39, "Young's_modulus_in_GPa": 93}, "structure": {"cell": {"a": 5.856}, "sites": [["Yb", "4a", 0, 0, 0], ["Se", "4b", 0.5, 0.5, 0.5]], "relaxed_in": "PBE", "starting_structure": "a measured one from the Crystallography Open Database"}, "notes_on_the_results": {"notes": ["Elastic constants in GPa (atoms relaxed under strains of about 2%): C₁₁ = 131, C₁₂ = 10.0, C₄₄ = 28.6.", "A polycrystal, by Hill's mean: bulk modulus 50.3 GPa, shear modulus 38.8 GPa, Young's modulus 92.5 GPa, Poisson's ratio 0.19."]}, "run_times": {"this_calculation": ["Our DFT code, PBE relaxation in a fixed cell for the elastic constants, 2 runs (2 atoms, 20×20×20 k-mesh, 1 step): 5 to 7 s each on 16 vCPUs (AMD EPYC)."]}}